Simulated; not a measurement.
{"property": "hyperfine couplings of a paramagnetic defect, as ESR and ENDOR would see them", "host": "wurtzite AlN", "formula": "AlN", "defect": "Li on a site of Al next to Si on a site of Al", "symbol": "Li_Al–Si_Al", "charge": 0, "spin_S": "1/2", "method": "Every coupling is calculated by DFT, and not measured, in the plane-wave PAW program VASP 6.6.1 (a patched build), with the tensors as in Szász, Hornos, Marsman and Gali (Phys. Rev. B 88, 075202). Each is under its method's name: the screened hybrid HSE06; DD-PBE0, an unscreened hybrid with a share of 1/ε∞ = 0.236 of exact exchange (with ε∞ from r²SCAN in our DFT code); the meta-GGA r²SCAN; or the GGA PBEsol. With less exact exchange a trapped carrier tends to spread further. The cell has 160 sites, on r²SCAN's lattice from our DFT code, with the Γ point alone, a cutoff of 435 eV and the PAW files Al_GW, Li_sv_GW, N and Si_GW. The starting structure and the spin came from an earlier search over sites, shapes and spins, in r²SCAN and HSE06 in our DFT code. HSE06 relaxed it at that spin, aiming at forces under 0.05 eV/Å. Each method was then made self-consistent at that one structure and spin, from HSE06's orbitals. To show the one k-point's error, which is probably smaller in the hybrids, PBEsol was also run on a 2×2×2 Monkhorst–Pack mesh. The contact term includes VASP's perturbative term for the core's polarisation at N, which VASP finds with a GGA's potential in every method. It leaves out the frozen core's polarisation at Al and Si. The calculation is scalar-relativistic, with no spin–orbit coupling, and so has no g shift and no orbital term. It has no vibrations either. Nuclear spins, moments and abundances are from EasySpin's table, after Stone (IAEA INDC(NDS)-0658 and 0650).", "lab_check": "For nuclei other than transition-metal guests' own, the method passed its check against 73 measured couplings of 45 centres: HSE06's median error in a coupling's size was 7%, with 65 within 30%. DD-PBE0's was 7%, r²SCAN's 10% and PBEsol's 19%. HSE06's median error in 16 measured quadrupole couplings' sizes was 8%, and 58 of 71 centres had the point group of their source's model. Signs weren't checked, and many of the measured values were read from abstracts or from others' tables. Another 8 measured centres have no finished calculation.", "known_error": "In tests in HSE06 on a few centres, the largest coupling of the atom with the most spin changed by up to 7% in a cell twice as large (5 centres, in SiC, AlN, Si₃N₄ and HfO₂), by up to 3% with a higher cutoff and finer grids (9 centres), and by under 1% when relaxed further (10). In the first two of those tests, weaker couplings changed by up to 11% and 6%. All of those were at the Γ point. For five more centres in smaller cells of InGaZnO₄, In₂O₃ and ZnO, three of them at a mean-value point, the higher cutoff and finer grids changed none by over 4%. In narrower gaps the spin reaches further, and the errors are larger: for Se⁺ in Si, in PBEsol, 512 sites on a mesh changed the nearest Si's coupling by about 20%, and a weaker one by over a factor of two. Each PAW file was tested on a few small radicals or free ions, against all-electron X2C in PySCF in the same functional, with the coupling's operator by our own code. Each isotope below has VASP's error in a for the worst test with s-like spin, and for the worst with pure p or d spin, whose a comes from polarisation alone, where there was such a test. Those errors are percentages of the all-electron HSE06 value, and a positive one lies on the side away from zero. With p or d spin, much of r²SCAN's and PBEsol's difference from HSE06 in a is this error in the core's treatment, so b and the atoms' spins compare the functionals more fairly. The field gradients weren't tested in that way. Quadrupole couplings of B, Zn, Ga, Ge and In may be somewhat off. Searching 61 defects again, with three times the random moves, found a lower state at 7 of their 183 stable charges (4%).", "definitions": "Couplings are for H = S·A·I, with the state's whole spin S, and include the sign of the isotope's magnetic moment. The isotropic part a is the contact term. The axial part b is half of the dipolar principal value of largest size, so an axial tensor has a + 2b along its axis and a − b across it. At g = 2, 28.0 MHz splits a line by 1 mT. Vzz is the electric field gradient's principal value of largest size, and η is |Vxx − Vyy|/|Vzz|. In the methods other than HSE06, b and Vzz are from the principal values whose axes lie nearest to HSE06's. An atom's spin is the net spin, in electrons, of all the space that is nearer to it than to any other atom, so a vacancy's is shared among its neighbours. The parts by angular momentum are those within its PAW sphere, which misses much of a diffuse orbital and can take in some of a neighbour's. Places are in Å from the defect's middle. They and the axes are in the Cartesian frame of the primitive cell below. A small v is a vacancy.", "notes": ["The quadrupole coupling of Al may be somewhat too small, through its PAW file.", "The quadrupole coupling of Li may be somewhat too large. "], "structure_in_HSE06": {"in_words": "One Li lies on a 4-fold site of Al, with 4 N at 1.93 to 2.36 Å. One Si lies on a 4-fold site of Al, with 4 N at 1.71 to 1.80 Å. Those two atoms are 3.11 Å apart.", "atoms_as_element_x_y_z_spin": ["Li -0.79 1.34 -0.11 0.02", "Si 0.79 -1.34 0.11 0.00", "N 0.88 0.27 -0.46 0.02", "N -0.68 -2.19 -0.44 0.00", "N 2.25 -2.22 -0.43 0.00", "N 0.78 -1.36 1.91 0.00", "N -2.44 0.40 -0.48 0.04", "N -0.78 3.25 -0.48 0.04", "N -0.79 1.35 2.25 0.74"]}, "spin_on_all_atoms_by_element": {"HSE06": {"Al": 0.0, "Li": 0.02, "N": 0.98, "Si": 0.0}, "DD-PBE0": {"Al": 0.0, "Li": 0.02, "N": 0.98, "Si": 0.0}, "r²SCAN": {"Al": 0.0, "Li": 0.02, "N": 0.98, "Si": 0.0}, "PBEsol": {"Al": 0.02, "Li": 0.02, "N": 0.96, "Si": 0.0}, "PBEsol on the mesh": {"Al": 0.02, "Li": 0.02, "N": 0.96, "Si": 0.0}}, "isotopes": {"⁷Li": {"I": "3/2", "γ/2π_MHz/T": 16.548, "Q_barn": -0.04, "natural_abundance_percent": 92.41, "tests_on_radicals": {"with s-like spin": {"all_electron_a_in_HSE06_MHz": 385, "VASP's_error_percent": {"HSE06": -5, "r²SCAN": -7, "PBEsol": -4}}}}, "²⁹Si": {"I": "1/2", "γ/2π_MHz/T": -8.465, "natural_abundance_percent": 4.6832, "tests_on_radicals": {"with s-like spin": {"all_electron_a_in_HSE06_MHz": -416, "VASP's_error_percent": {"HSE06": 1, "r²SCAN": -5, "PBEsol": 2}}, "with pure p spin": {"all_electron_a_in_HSE06_MHz": -145, "VASP's_error_percent": {"HSE06": 3, "r²SCAN": -15, "PBEsol": 8}}, "VASP's_error_in_b_in_HSE06_percent": -1}}, "¹⁴N": {"I": "1", "γ/2π_MHz/T": 3.078, "Q_barn": 0.02044, "natural_abundance_percent": 99.632, "tests_on_radicals": {"with s-like spin": {"all_electron_a_in_HSE06_MHz": 127, "VASP's_error_percent": {"HSE06": 2, "r²SCAN": 13, "PBEsol": 5}}, "with pure p spin": {"all_electron_a_in_HSE06_MHz": 26.2, "VASP's_error_percent": {"HSE06": 6, "r²SCAN": 67, "PBEsol": 22}}, "VASP's_error_in_b_in_HSE06_percent": 3}}, "²⁷Al": {"I": "5/2", "γ/2π_MHz/T": 11.103, "Q_barn": 0.1466, "natural_abundance_percent": 100.0, "tests_on_radicals": {"with s-like spin": {"all_electron_a_in_HSE06_MHz": 640, "VASP's_error_percent": {"HSE06": -1, "r²SCAN": -5, "PBEsol": 0}}, "with pure p spin": {"all_electron_a_in_HSE06_MHz": -118, "VASP's_error_percent": {"HSE06": 4, "r²SCAN": 11, "PBEsol": -4}}, "VASP's_error_in_b_in_HSE06_percent": 0}}}, "about_the_shells": "No symmetry was imposed on the runs. The approximate point group has those of the crystal's operations that keep the nearby atoms within 0.07 Å (0.2 Å in a flexible network, if its bonds match), and the main spins and their couplings within 15%, in HSE06 or on a mesh if one was run. Spins and tensors are averaged over it, since the supercell and its k-point often have less symmetry than the defect. Where they split like nuclei by more than that, the group found is too low. A shell is the nuclei of one element that lie about as far from the defect's middle and whose principal values match within about 5% of the largest, by symmetry or by chance. Its values are their mean, and its place, neighbours and axis are those of one of them. Only the defect's own atoms, those with the most spin and the most strongly coupled are given, and none that lies nearly as close to the defect's image in the next cell. The values are for one frozen structure, whose spin can be gathered on fewer atoms than ESR finds. A real centre that hops or tunnels between like distortions shows their average, and one on another of the host's sites may differ.", "approximate_point_group": "C1", "shells": [{"nucleus": "⁷Li", "count": 1, "role": "the defect's own", "place_Å": "-0.79 1.34 -0.11", "from_the_nearest_atom_with_the_most_spin_Å": 2.36, "neighbours": "4 N at 1.93 to 2.36 Å", "spin_on_each_atom": {"HSE06": 0.02, "DD-PBE0": 0.02, "r²SCAN": 0.018, "PBEsol": 0.021, "PBEsol on the mesh": 0.021}, "spin_in_its_sphere_in_HSE06": {"s": -0.001, "p": 0.002}, "isotropic_a_MHz": {"HSE06": -7.3, "DD-PBE0": -7.26, "PBEsol": -0.55, "PBEsol on the mesh": -0.37}, "axial_b_MHz": {"HSE06": 2.65, "DD-PBE0": 2.63, "r²SCAN": 2.3, "PBEsol": 1.72, "PBEsol on the mesh": 1.75}, "principal_values_in_HSE06_MHz": [-10.1, -9.8, -2.0], "axis_of_b_in_HSE06": "0.03 -0.02 1.00", "quadrupole_coupling_eQVzz/h_MHz": {"HSE06": -0.39, "DD-PBE0": -0.38, "r²SCAN": -0.38, "PBEsol": -0.32, "PBEsol on the mesh": -0.33}, "η_in_HSE06": 0.21}, {"nucleus": "²⁹Si", "count": 1, "role": "the defect's own", "place_Å": "0.79 -1.34 0.11", "from_the_nearest_atom_with_the_most_spin_Å": 3.78, "neighbours": "4 N at 1.71 to 1.80 Å", "spin_on_each_atom": {"HSE06": 0.0, "DD-PBE0": 0.0, "r²SCAN": 0.0, "PBEsol": 0.0, "PBEsol on the mesh": 0.0}, "isotropic_a_MHz": {"HSE06": 1.02, "DD-PBE0": 1.0, "r²SCAN": 1.34, "PBEsol": 1.22, "PBEsol on the mesh": 1.03}, "axial_b_MHz": {"HSE06": -0.25, "DD-PBE0": -0.25, "r²SCAN": -0.24, "PBEsol": -0.2, "PBEsol on the mesh": -0.2}, "principal_values_in_HSE06_MHz": [1.29, 1.26, 0.52], "axis_of_b_in_HSE06": "-0.42 0.75 0.51"}, {"nucleus": "¹⁴N", "count": 1, "role": "the one with the most spin in HSE06", "place_Å": "-0.79 1.35 2.25", "neighbours": "3 Al at 1.88 to 1.89 Å and 1 Li at 2.36 Å", "spin_on_each_atom": {"HSE06": 0.744, "DD-PBE0": 0.741, "r²SCAN": 0.679, "PBEsol": 0.545, "PBEsol on the mesh": 0.552}, "spin_in_its_sphere_in_HSE06": {"s": 0.017, "p": 0.488}, "isotropic_a_MHz": {"HSE06": 22.2, "DD-PBE0": 21.7, "r²SCAN": 41.1, "PBEsol": 14.0, "PBEsol on the mesh": 14.4}, "core's_part_of_a_in_HSE06_MHz": -34.4, "axial_b_MHz": {"HSE06": 34.8, "DD-PBE0": 34.7, "r²SCAN": 32.5, "PBEsol": 25.3, "PBEsol on the mesh": 25.7}, "principal_values_in_HSE06_MHz": [91.8, -12.7, -12.6], "axis_of_b_in_HSE06": "0.02 -0.01 1.00", "quadrupole_coupling_eQVzz/h_MHz": {"HSE06": 5.38, "DD-PBE0": 5.36, "r²SCAN": 4.87, "PBEsol": 3.78, "PBEsol on the mesh": 3.82}, "η_in_HSE06": 0.02}, {"nucleus": "²⁷Al", "count": 1, "place_Å": "0.82 0.43 2.58", "from_the_nearest_atom_with_the_most_spin_Å": 1.88, "neighbours": "4 N at 1.86 to 1.92 Å", "spin_on_each_atom": {"HSE06": -0.001, "DD-PBE0": -0.001, "r²SCAN": -0.003, "PBEsol": 0.001, "PBEsol on the mesh": 0.001}, "spin_in_its_sphere_in_HSE06": {"s": -0.003, "p": -0.005, "d": 0.004}, "isotropic_a_MHz": {"HSE06": -28.6, "DD-PBE0": -28.4, "r²SCAN": -27.3, "PBEsol": -20.2, "PBEsol on the mesh": -20.6}, "axial_b_MHz": {"HSE06": 1.2, "DD-PBE0": 1.2, "r²SCAN": 0.92, "PBEsol": 0.93, "PBEsol on the mesh": 0.96}, "principal_values_in_HSE06_MHz": [-30.2, -29.3, -26.2], "axis_of_b_in_HSE06": "0.85 -0.53 -0.03", "quadrupole_coupling_eQVzz/h_MHz": {"HSE06": -4.59, "DD-PBE0": -4.59, "r²SCAN": -4.48, "PBEsol": -4.63, "PBEsol on the mesh": -4.51}, "η_in_HSE06": 0.54}, {"nucleus": "²⁷Al", "count": 1, "place_Å": "-2.40 0.42 2.60", "from_the_nearest_atom_with_the_most_spin_Å": 1.89, "neighbours": "4 N at 1.87 to 1.91 Å", "spin_on_each_atom": {"HSE06": -0.003, "DD-PBE0": -0.003, "r²SCAN": -0.004, "PBEsol": -0.001, "PBEsol on the mesh": -0.001}, "spin_in_its_sphere_in_HSE06": {"s": -0.003, "p": -0.005, "d": 0.003}, "isotropic_a_MHz": {"HSE06": -26.6, "DD-PBE0": -26.4, "r²SCAN": -25.3, "PBEsol": -18.9, "PBEsol on the mesh": -19.4}, "axial_b_MHz": {"HSE06": 1.0, "DD-PBE0": 1.0, "r²SCAN": 0.72, "PBEsol": 0.7, "PBEsol on the mesh": 0.74}, "principal_values_in_HSE06_MHz": [-28.0, -27.2, -24.6], "axis_of_b_in_HSE06": "0.87 0.48 -0.02", "quadrupole_coupling_eQVzz/h_MHz": {"HSE06": 5.09, "DD-PBE0": 5.09, "r²SCAN": 4.85, "PBEsol": 4.79, "PBEsol on the mesh": 4.76}, "η_in_HSE06": 0.48}, {"nucleus": "²⁷Al", "count": 1, "place_Å": "-0.79 3.21 2.60", "from_the_nearest_atom_with_the_most_spin_Å": 1.89, "neighbours": "4 N at 1.87 to 1.91 Å", "spin_on_each_atom": {"HSE06": -0.003, "DD-PBE0": -0.003, "r²SCAN": -0.005, "PBEsol": -0.001, "PBEsol on the mesh": -0.001}, "spin_in_its_sphere_in_HSE06": {"s": -0.003, "p": -0.005, "d": 0.003}, "isotropic_a_MHz": {"HSE06": -26.6, "DD-PBE0": -26.4, "r²SCAN": -25.4, "PBEsol": -19.3, "PBEsol on the mesh": -19.2}, "axial_b_MHz": {"HSE06": 0.95, "DD-PBE0": 0.95, "r²SCAN": 0.67, "PBEsol": 0.64, "PBEsol on the mesh": 0.69}, "principal_values_in_HSE06_MHz": [-28.0, -27.1, -24.7], "axis_of_b_in_HSE06": "-0.01 1.00 0.04", "quadrupole_coupling_eQVzz/h_MHz": {"HSE06": 5.49, "DD-PBE0": 5.49, "r²SCAN": 5.24, "PBEsol": 5.16, "PBEsol on the mesh": 5.15}, "η_in_HSE06": 0.48}, {"nucleus": "¹⁴N", "count": 1, "place_Å": "0.77 0.44 4.48", "from_the_nearest_atom_with_the_most_spin_Å": 2.88, "neighbours": "4 Al at 1.89 to 1.90 Å", "spin_on_each_atom": {"HSE06": 0.042, "DD-PBE0": 0.043, "r²SCAN": 0.045, "PBEsol": 0.047, "PBEsol on the mesh": 0.048}, "spin_in_its_sphere_in_HSE06": {"s": 0.002, "p": 0.032}, "isotropic_a_MHz": {"HSE06": 3.72, "DD-PBE0": 3.64, "r²SCAN": 4.45, "PBEsol": 2.49, "PBEsol on the mesh": 2.46}, "core's_part_of_a_in_HSE06_MHz": -2.29, "axial_b_MHz": {"HSE06": 2.47, "DD-PBE0": 2.48, "r²SCAN": 2.61, "PBEsol": 2.51, "PBEsol on the mesh": 2.54}, "principal_values_in_HSE06_MHz": [8.65, 1.27, 1.23], "axis_of_b_in_HSE06": "0.53 -0.31 0.79", "quadrupole_coupling_eQVzz/h_MHz": {"HSE06": 0.27, "DD-PBE0": 0.28, "r²SCAN": 0.28, "PBEsol": 0.29, "PBEsol on the mesh": 0.27}, "η_in_HSE06": 0.6}, {"nucleus": "¹⁴N", "count": 1, "place_Å": "-0.78 3.15 4.50", "from_the_nearest_atom_with_the_most_spin_Å": 2.89, "neighbours": "4 Al at 1.89 to 1.91 Å", "spin_on_each_atom": {"HSE06": 0.042, "DD-PBE0": 0.042, "r²SCAN": 0.045, "PBEsol": 0.049, "PBEsol on the mesh": 0.047}, "spin_in_its_sphere_in_HSE06": {"s": 0.002, "p": 0.031}, "isotropic_a_MHz": {"HSE06": 3.44, "DD-PBE0": 3.37, "r²SCAN": 4.21, "PBEsol": 2.33, "PBEsol on the mesh": 2.2}, "core's_part_of_a_in_HSE06_MHz": -2.26, "axial_b_MHz": {"HSE06": 2.44, "DD-PBE0": 2.44, "r²SCAN": 2.62, "PBEsol": 2.61, "PBEsol on the mesh": 2.47}, "principal_values_in_HSE06_MHz": [8.31, 1.02, 0.98], "axis_of_b_in_HSE06": "0.00 0.58 0.81", "quadrupole_coupling_eQVzz/h_MHz": {"HSE06": 0.21, "DD-PBE0": 0.21, "r²SCAN": 0.21, "PBEsol": 0.23, "PBEsol on the mesh": 0.17}, "η_in_HSE06": 0.53}], "agreement_between_methods": {"about": "Each is against HSE06. The overlap is 1 − Σ|s − s′|/Σ(|s| + |s′|) over all atoms, and is 1 where their spins are the same. The counts and the mean are over the shells above that have a principal value of 5 MHz or more in HSE06, and the mean is of the changes' sizes, in the principal value whose axis lies nearest to that of HSE06's largest. DD-PBE0 has nearly HSE06's share of exact exchange in this host, so their agreement is little test.", "DD-PBE0": {"overlap_of_the_atoms'_spins": 1.0, "shells_with_the_same_sign_of_a": "7 of 7", "same_strongest_shell": true, "mean_change_in_the_largest_principal_value_percent": 1}, "r²SCAN": {"overlap_of_the_atoms'_spins": 0.93, "shells_with_the_same_sign_of_a": "6 of 6", "same_strongest_shell": true, "mean_change_in_the_largest_principal_value_percent": 10}, "PBEsol": {"overlap_of_the_atoms'_spins": 0.81, "shells_with_the_same_sign_of_a": "7 of 7", "same_strongest_shell": true, "mean_change_in_the_largest_principal_value_percent": 31}}, "host_crystal": {"space_group": "P6_3mc", "primitive_cell_Å": ["3.1071 0.0000 0.0000", "-1.5536 2.6908 0.0000", "0.0000 0.0000 4.9789"], "supercell_matrix": [[-4, 0, 0], [1, -2, 2], [2, 5, 0]], "nearest_image_Å": 12.4}, "run_times": ["a rough start in PBEsol or PBEsol+U, an HSE06 relaxation, and the couplings in HSE06 and then in the three other methods, and in PBEsol on a mesh, in VASP (160 atoms): 2,836 s on 16 vCPUs (AMD EPYC)."]}